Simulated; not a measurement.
{"formula": "Ca3BiN", "space_group": "Pm-3m", "property": "refractive index and optical absorption", "method": {"name": "r²SCAN by independent particles, moved to HSE06's gap, without excitons, local fields, phonons or spin–orbit coupling", "program": "dft", "known_error": "In our tests on 54 crystals with direct gaps over 1.2 eV, it missed the refractive index measured below the gap by 3% on average, while Abbe numbers were about a quarter too high, and absorption near the edge was often only half the measured."}, "notes": ["The onsets share the error of HSE06's gap. In our tests on 56 compounds of Tl, Pb or Bi, HSE06 without spin–orbit coupling missed the measured gap by 0.5 eV on average, and was usually too wide.", "The remaining notes are on the crystal's structure and ground state.", "The ground state's two gaps alone don't show whether spin–orbit coupling has inverted the bands.", "Without spin–orbit coupling, the gap in r²SCAN of a compound of Pb, Bi or Po can be far wider than the real one, as it is in PbTe and Bi₂Te₃.", "With spin–orbit coupling a gap in r²SCAN is usually too narrow, unless the bands are inverted, so it needn't be nearer the real one than the gap without."], "caution": "Some of these results are doubtful; see the notes after them.", "values": {"refractive_index_at_long_wavelengths": 3.0, "electronic_permittivity": 8.99, "refractive_index_at_589_nm": 3.38, "abbe_number": null, "onset_of_direct_absorption_at_1_per_μm_eV": 1.07, "onset_above_band_gap_eV": 0.02, "onset_of_direct_absorption_at_10_per_μm_eV": 2.21, "direct_absorption_at_589_nm_per_μm": 8.7, "efficiency_of_an_ideal_solar_cell_0.5_μm_thick_by_direct_absorption_percent": 30.9}, "structure": {"cell": {"a": 4.885}, "sites": [["Ca", "3c", 0, 0.5, 0.5], ["Bi", "1a", 0, 0, 0], ["N", "1b", 0.5, 0.5, 0.5]], "relaxed_in": "r²SCAN", "starting_structure": "a measured one from the Crystallography Open Database"}, "ground_state": {"method": "r²SCAN", "program": "dft", "energy_above_hull_meV_per_atom": 0, "magnetic_order": "none"}, "notes_on_the_results": {"notes": ["Every transition is moved up by 0.32 eV, which makes the least direct gap 1.05 eV, as in HSE06. That is also its band gap.", "The transition across r²SCAN's least direct gap, at Γ, is allowed: its Kane energy 2|p|²/m is 2.1 eV, as a mean over polarisations. Several states lie at each end, and the Kane energy is summed over those at one end.", "Up to 8 eV, the mean ε₂, smoothed, has a peak of 17 at 4.9 eV.", "Light of 589 nm lies above the direct gap, so the index there is the real part of a complex one, which we haven't tested and which can change fast with the wavelength. The index rises by 0.2321 from 656 to 486 nm, for an Abbe number of 10.2, which doesn't count, since the crystal absorbs at or near those wavelengths.", "Sunlight (AM1.5G) offers 45.7 mA/cm² above the band gap of 1.05 eV, of which a film 500 nm thick on a mirror, with no reflection at its front, absorbs 44.4. With only the radiative loss of a perfect absorber with that gap, a film's efficiency would be 30.9%.", "Spin–orbit coupling, which is left out, narrows the least direct gap by 0.42 eV, and may move the onsets by as much. The absorption at 589 nm could then be much stronger. A solar cell's efficiency could be far from this one.", "Spin–orbit coupling may invert these bands, which would make this spectrum's edge false."]}, "run_times": {"this_property": ["HSE06 single point (5 atoms, 128 k-points): 10 s on 16 vCPUs (AMD EPYC).", "r²SCAN single point with independent-particle optics, 2 runs (5 atoms, 7×7×7 k-mesh): 3 s (1 k-point for the optics, 24 empty bands) and 19 s (38 empty bands) on 4 vCPUs (AMD EPYC).", "Together these used 4.1 vCPU-minutes."]}}